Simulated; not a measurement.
{"formula": "Y4IrGa3", "space_group": "Pmm2", "property": "plasma frequency and Fermi velocity", "method": {"name": "r²SCAN", "program": "The DFT code and BoltzTraP2 26.3.1", "known_error": "In our tests on 28 metals, its plasma frequencies missed the measured ones by 13% in the median and were mostly too high, most of all in the magnets Fe and FeSn, at 1.7 and 2.6 times the measured."}, "notes": ["BoltzTraP2 interpolated the bands from 1296 irreducible k-points. The sums over the Fermi surface are at 300 K, without spin–orbit coupling. The plasma frequency is Drude's, unscreened. All electrons are taken to have one mean free path λ, which isn't calculated. Correlations that make electrons heavier are left out."], "structure": {"cell": {"a": 4.161, "b": 4.173, "c": 10.687}, "sites": [["Y", "1a", 0, 0, 0], ["Y", "1b", 0, 0.5, 0.2959], ["Y", "1c", 0.5, 0, 0.5207], ["Y", "1d", 0.5, 0.5, 0.7906], ["Ir", "1a", 0, 0, 0.7233], ["Ga", "1b", 0, 0.5, 0.5803], ["Ga", "1c", 0.5, 0, 0.2273], ["Ga", "1d", 0.5, 0.5, 0.0802]], "relaxed_in": "r²SCAN", "starting_structure": "a calculated one from the Alexandria database"}, "values": {"plasma_frequency_eV": 2.79, "rms_fermi_velocity_1e5_m_per_s": 3.02, "resistivity_times_mean_free_path_1e-16_ohm_m2": 20.2, "lowest_plasma_frequency_eV": 1.32, "highest_plasma_frequency_eV": 3.61, "resistivity_times_mean_free_path_along_best_axis_1e-16_ohm_m2": 12.6, "resistivity_times_mean_free_path_along_worst_axis_1e-16_ohm_m2": 73.8}, "ground_state": {"method": "r²SCAN", "program": "dft", "energy_above_hull_meV_per_atom": 36, "magnetic_order": "none"}, "notes_on_the_results": {"notes": ["The plasma frequency is 3.61 eV along a, 2.93 along b and 1.32 along c, with a root mean square of 2.79. On their own k-mesh, these sums have 0.76 states per eV and atom at the Fermi level.", "The resistivity times λ is 12.6 × 10⁻¹⁶ Ω m² along a, 18.0 along b and 73.8 along c, with a harmonic mean of 20.2."]}, "run_times": {"this_property": ["r²SCAN single point with band energies (8 atoms, 240 k-points, bands at 82 k-points): 30 s on 4 vCPUs (AMD EPYC).", "r²SCAN single point with band energies, 6 runs (8 atoms, 240 k-points): from 16 s (bands at 210 k-points) to 50 s (bands at 1,296 k-points) on 16 vCPUs (AMD EPYC), summing to 2.5 min.", "BoltzTraP2, band interpolation and Boltzmann transport, 4 runs (8 atoms, 9 bands): from 3 s (82 irreducible k-points) to 12 s (1,296 irreducible k-points) on 4 vCPUs (AMD EPYC), summing to 23 s.", "Together these used 44 vCPU-minutes."]}}